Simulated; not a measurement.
{"formula": "Rb2NaFeOF5", "space_group": "I4mm", "property": "orbital make-up of the electronic states", "method": {"name": "r²SCAN+U (U = 2.5 eV on Fe), with Löwdin's projections of the states", "program": "our DFT code", "known_error": "In our tests on eleven compounds of Cr to Ni, VASP's U, which acts on other orbitals than our DFT code's, gave the d states 1 to 9 points more of the valence edge, in one made the lowest empty state another band's, and moved the d states' centre up by up to 0.4 eV and the anion's p down by up to 0.6 in the five where those were compared, while another choice of orbitals often changes a share by 10 to 60% of itself."}, "notes": ["Our DFT code projects the states on free atoms' orbitals, made orthogonal by Löwdin's method, and our own script averages over energy, so counts and shares are approximate.", "A shell's centre is the mean energy of the middle 80% of its filled states, over all its element's atoms, and its marks are the means around their 10% and 90% points. Its count includes its share of the bonds, so a formally empty shell has one too.", "What a shell has below the lowest energy that is counted, as in the 2s bands of N, O and F, is left out, so its count can be short.", "Energies are from the valence-band top, and states are counted down to −12 eV, or −17 for Rb 4p. A shell may have gaps between its marks, so its centre is a mean and needn't be a level. Weight in a distant band can pull a mark far out, and the centre too.", "The U lowers the filled states of the shell that it acts on and raises the empty ones, so these figures depend on its size.", "The shares of the highest filled and the lowest empty state are means over any states that are degenerate with them. Those within 0.3 eV can differ, since a flatter band nearby can outweigh that state.", "The rest of the states lies in shells that aren't named, such as most elements' outer s, or in no orbital, as between the atoms. Most metals' empty p shells aren't projected on, so their neighbours' counts and shares take in part of that weight.", "These states are calculated without spin–orbit coupling, which would split Rb 4p.", "The remaining notes are on the crystal's structure and ground state.", "In our tests on five chlorides and bromides, the gap in r²SCAN with a U was up to 1.5 eV too narrow. We have tested no fluoride, whose gap may be several eV too narrow.", "r²SCAN+U can choose the wrong magnetic order, or give one to a crystal that really has none."], "caution": "The crystal's structure or ground state is in some doubt; see the notes after the results.", "structure": {"cell": {"a": 5.978, "c": 8.274}, "sites": [["Rb", "4b", 0, 0.5, 0], ["Na", "2a", 0, 0, 0.2475], ["Fe", "2a", 0, 0, 0.7393], ["O", "2a", 0, 0, 0.5388], ["F", "2a", 0, 0, 0.9705], ["F", "8c", 0.2304, 0.2304, 0.7535]], "relaxed_in": "r²SCAN+U (U = 2.5 eV on Fe)", "starting_structure": "a calculated one from the Open Quantum Materials Database"}, "values": {"filled_shells": {"Rb 4p": {"electrons_per_atom": 6.0, "centre_eV": -7.64, "lower_mark_eV": -7.8, "upper_mark_eV": -7.2}, "Fe 3d": {"electrons_per_atom": 5.6, "centre_eV": -4.62, "lower_mark_eV": -5.8, "upper_mark_eV": -0.8}, "O 2p": {"electrons_per_atom": 4.8, "centre_eV": -1.08, "lower_mark_eV": -3.9, "upper_mark_eV": 0.0}, "F 2p": {"electrons_per_atom": 5.7, "centre_eV": -2.25, "lower_mark_eV": -4.0, "upper_mark_eV": -1.3}}, "shares_within_0.3_eV_of_the_valence_band_top_percent": {"O 2p": 64, "F 2p": 21, "Fe 3d": 12, "the rest": 2}, "shares_within_0.3_eV_of_the_conduction_band_bottom_percent": {"O 2p": 40, "Fe 3d": 34, "F 2p": 21, "the rest": 5}, "shares_of_the_highest_filled_state_percent": {"O 2p": 79, "F 2p": 11, "Fe 3d": 8, "the rest": 2}, "shares_of_the_lowest_empty_state_percent": {"O 2p": 39, "Fe 3d": 35, "F 2p": 18, "the rest": 8}}, "ground_state": {"method": "r²SCAN+U", "program": "our DFT code", "energy_above_hull_meV_per_atom": 84, "magnetic_order": "antiferromagnetic", "kind_of_order_is_decided_in_this_method": false}, "notes_on_the_results": {"notes": ["The highest energy at which Rb 4p holds most of the states is −7.39 eV, and the next band begins 1.45 eV above that.", "The remaining notes are on the crystal's structure and ground state.", "The magnetic order is undecided, since the lowest states are too close to rank with confidence.", "The gap depends on the order: in r²SCAN+U and on the same k-points, another state, with a net moment of 4.0 μB per formula unit, has a gap that is 0.25 eV narrower.", "The electrons with a U may settle in several states, and this is the lowest that a search found in this cell."]}, "run_times": {"this_property": ["Our DFT code, r²SCAN+U single point with density of states (20 atoms, 75 k-points, 700-point k-mesh for the density of states, spin-polarised): 2.8 min on 16 vCPUs (Intel Xeon)."]}}